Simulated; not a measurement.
{"formula": "Li3YSc2Se6", "space_group": "C2/m", "property": "relaxed structure and formation energy", "method": {"name": "r²SCAN", "program": "dft", "known_error": "On compounds other than oxides and halides in our tests, it missed measured formation enthalpies by 0.06 eV per atom and volumes by 1.6% on average. Its competing phases and elements may have used any of our builds. Put on one zero, their energies agreed within 0.13 meV per atom in nine of ten, but about one magnetic run in fifty ended in another state."}, "notes": ["A learned potential took the relaxation's first steps, and DFT finished it. No distortion of lower symmetry was looked for, except any that an order of spins or orbitals brings, so the crystal may be unstable against one.", "The hull is built from a list of measured and predicted phases of these elements, in the same method. Most of those were relaxed by a learned potential and then loosely by DFT, which in a few left the potential's cell as it was.", "In our tests the cohesive energies of 22 transition metals missed by 0.4 eV per atom on average, and a compound carries its elements' errors in proportion.", "A label such as Li1 counts that element's sites, in the structure's order.", "Our list of phases has no other structure of this formula, so none was compared.", "The gap in r²SCAN is typically 20 to 30% too narrow, by our tests."], "values": {"formation_energy_eV_per_atom": -1.868, "energy_above_hull_meV_per_atom": 6, "cohesive_energy_eV_per_atom": 4.54, "band_gap_eV": 1.67, "gap_is_direct": false, "least_direct_gap_eV": 2.2, "density_g_per_cm3": 4.33, "volume_Å3_per_atom": 21.51, "magnetic_order": "none", "dimensions_of_bonding": 3, "is_polar": false, "nearest_neighbours_Å": {"Sc–Se": 2.72, "Li–Se": 2.73, "Y–Se": 2.83}, "neighbours": {"Li1": "6 Se (2 at 2.73 and 4 at 2.84 Å) [LiSe₆ octahedron]", "Li2": "6 Se (2 at 2.73 and 4 at 2.84 Å) [LiSe₆ octahedron]", "Y": "6 Se (4 at 2.83 and 2 at 2.84 Å) [YSe₆ octahedron]", "Sc": "6 Se (4 at 2.72 and 2 at 2.73 Å) [ScSe₆ octahedron]", "Se1": "3 Li (1 at 2.73 and 2 at 2.84 Å), 2 Sc at 2.73 Å and 1 Y at 2.84 Å", "Se2": "2 Sc at 2.72 Å, 3 Li (1 at 2.73 and 2 at 2.84 Å) and 1 Y at 2.83 Å"}, "shortest_distances_of_other_pairs_Å": {"Li–Li": 3.92, "Sc–Sc": 3.93, "Y–Sc": 3.93, "Li–Sc": 3.93, "Li–Y": 3.94}, "lowest_mixture_of_other_formulas": [{"formula": "LiScSe2", "space_group": "R-3m", "share_of_atoms": 0.667, "formation_energy_eV_per_atom": -1.831, "structure_is_by_analogy": true}, {"formula": "LiYSe2", "space_group": "R-3m", "share_of_atoms": 0.333, "formation_energy_eV_per_atom": -1.961, "structure_is_from": "the Materials Project"}], "energy_above_that_mixture_meV_per_atom": 6}, "structure": {"cell": {"a": 6.807, "b": 11.791, "c": 6.82, "beta": 109.44}, "sites": [["Li", "2a", 0, 0, 0], ["Li", "4g", 0, 0.3327, 0], ["Y", "2d", 0, 0.5, 0.5], ["Sc", "4h", 0, 0.1667, 0.5], ["Se", "4i", 0.236, 0, 0.7456], ["Se", "8j", 0.2457, 0.173, 0.2561]], "relaxed_in": "r²SCAN", "before_relaxation": {"source": "a calculated one from the Alexandria database", "space_group": "C2/m", "cell": {"a": 6.82, "b": 11.815, "c": 6.832, "beta": 109.48}, "sites": [["Li", "2a", 0, 0, 0], ["Li", "4g", 0, 0.3343, 0], ["Y", "2d", 0, 0.5, 0.5], ["Sc", "4h", 0, 0.167, 0.5], ["Se", "4i", 0.2365, 0, 0.7473], ["Se", "8j", 0.2449, 0.173, 0.2543]]}}, "notes_on_the_results": {"notes": ["Through its 6 Se, each Li shares edges with 6 Li, 2 Y and 4 Sc, and corners with 2 Y and 4 Sc. Through its 6 Se, Y shares edges with 6 Li and 6 Sc, and corners with 6 Li. Through its 6 Se, Sc shares edges with 6 Li, 3 Y and 3 Sc, and corners with 6 Li.", "The formation energy is relative to bcc Li, hcp Y (ferromagnetic in r²SCAN, unlike the real metal; the moments lower that metal by about 40 meV per Y atom), hcp Sc (ferromagnetic in r²SCAN, unlike the real metal; the moments lower that metal by about 40 meV per Sc atom) and trigonal Se.", "No moments survive from a start with parallel spins.", "The band gap is indirect, from Γ to the zone-boundary point k = (0, 1, 0). The least direct gap lies at a point near k = (0, 0.76, 0). Here k is in the reciprocal axes of the conventional cell."]}, "run_times": {"relaxation_and_ground_state": ["The learned potential PET-MAD, first guess at the structure, which DFT may not use (12 atoms): 11 s on 4 vCPUs (AMD EPYC).", "r²SCAN single point, 2 runs (12 atoms): 25 s (36 k-points, spin-polarised) and 32 s (180 k-points) on 4 vCPUs (Intel Xeon).", "r²SCAN relaxation (12 atoms, 36 k-points, 5 steps): 34 s on 4 vCPUs (Intel Xeon).", "r²SCAN single point with band energies (12 atoms, 36 k-points, bands at 68 k-points): 11 s on 16 vCPUs (Intel Xeon).", "r²SCAN single point with band energies (12 atoms, 36 k-points, bands at 28 k-points): 28 s on 4 vCPUs (Intel Xeon).", "Together these used 12 vCPU-minutes."]}}